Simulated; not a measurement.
{"formula": "MnAl2TiO6", "space_group": "R3", "property": "dielectric response", "method": {"name": "r²SCAN+U (U = 1.7 eV on Mn and 1.4 eV on Ti) finite displacements for the vibrations and the Born charges, by forces and Berry phases, and HSE06 perturbation theory for the electronic permittivity, at 0 K, in its magnetic order", "program": "dft", "known_error": "In our tests of this method on magnetic insulators in which HSE06 gave a value, most of them with a U, the electronic permittivity was typically 5% from the measured one (12 crystals, whose mean errors reached 10%), and the static one typically 7% (15, many measured at room temperature, whose mean errors reached 21%)."}, "notes": ["Perturbation theory here doesn't take r²SCAN with spin, so the electronic permittivity is HSE06's, on the same structure.", "The indices and the reflectance, at normal incidence, hold well below the gap and above the vibrations, and the polarisability is by Clausius and Mossotti's relation. A single permittivity is a mean over directions, and the single index and the reflectance follow from the mean electronic permittivity. The principal indices are listed lowest first, and the birefringence is their spread.", "Tensors have x along a and y in the plane of a and b, and a Born tensor is that of the atom at its site's listed position, with a row for each direction of the field. An element's sites are numbered in the structure's order.", "The listed frequencies are harmonic, at Γ and transverse, with each degenerate set given once. Stability away from Γ wasn't calculated.", "The static permittivity is for a cell that keeps its shape, so it leaves out any part from a piezoelectric strain.", "The remaining notes are on the crystal's structure and ground state.", "In our tests on oxides of divalent Mn or Ni, the gap in r²SCAN with a U was mostly too narrow, by up to 1.8 eV.", "r²SCAN+U can choose the wrong magnetic order, or give one to a crystal that really has none."], "structure": {"cell": {"a": 4.983, "c": 13.307}, "sites": [["Mn", "3a", 0, 0, 0], ["Al", "3a", 0, 0, 0.2199], ["Al", "3a", 0, 0, 0.7206], ["Ti", "3a", 0, 0, 0.514], ["O", "9b", 0.0294, 0.3421, 0.7936], ["O", "9b", 0.0717, 0.718, 0.2882]], "relaxed_in": "r²SCAN+U (U = 1.7 eV on Mn and 1.4 eV on Ti)", "starting_structure": "a calculated one from the Alexandria database"}, "values": {"static_permittivity": 15.4, "electronic_permittivity": 4.2, "ionic_permittivity": 11.2, "refractive_index": 2.05, "principal_refractive_indices": [2.012, 2.067, 2.067], "birefringence": 0.055, "reflectance_below_the_gap": 0.118, "electronic_polarisability_Å3_per_formula_unit": 11.8, "static_permittivity_tensor": [[14.7, 0, 0], [0, 14.7, 0], [0, 0, 16.8]], "electronic_permittivity_tensor": [[4.27, 0, 0], [0, 4.27, 0], [0, 0, 4.05]], "born_charges_e": [{"site": "Mn", "mean": 2.48, "tensor": [[2.53, 0.23, 0], [-0.23, 2.53, 0], [0, 0, 2.38]]}, {"site": "Al1", "mean": 3.01, "tensor": [[3.38, 0.17, 0], [-0.17, 3.38, 0], [0, 0, 2.29]]}, {"site": "Al2", "mean": 3.21, "tensor": [[2.95, -0.44, 0], [0.44, 2.95, 0], [0, 0, 3.72]]}, {"site": "Ti", "mean": 4.83, "tensor": [[5.09, -0.3, 0], [0.3, 5.09, 0], [0, 0, 4.33]]}, {"site": "O1", "mean": -2.32, "tensor": [[-2.96, -0.01, 0.63], [-0.12, -1.95, -0.19], [0.8, -0.22, -2.05]]}, {"site": "O2", "mean": -2.19, "tensor": [[-2.54, 0.21, 0.39], [0.08, -1.85, 0.23], [0.29, 0.31, -2.19]]}], "infrared_active_frequencies_cm-1": [172, 240, 276, 314, 324, 373, 384, 417, 445, 454, 478, 512, 520, 568, 568, 666, 679, 719], "permittivity_that_each_adds": [0.79, 0.65, 1.41, 1.21, 0.64, 0.09, 1.18, 1.22, 0.08, 0.28, 1.58, 1.4, 0.32, 0.15, 0.16, 0.01, 0.01, 0.0], "other_optical_frequencies_cm-1": [], "highest_polar_longitudinal_frequency_cm-1": 806}, "ground_state": {"method": "r²SCAN+U", "program": "dft", "energy_above_hull_meV_per_atom": 60, "magnetic_order": "antiferromagnetic"}, "notes_on_the_results": {"notes": ["Of the 11.2 that the ions add to the mean permittivity, 1.58 comes from the vibration at 478 cm⁻¹ (kinetic energy 64% O, 19% Al and 15% Ti), 1.41 from that at 276 cm⁻¹ (44% Ti, 40% Al and 14% O) and 1.40 from that at 512 cm⁻¹ (51% O and 48% Al). The lowest vibration that adds 0.1 or more is at 172 cm⁻¹ (72% Mn and 14% O), and adds 0.79. The polar vibrations' mean frequency, weighted by what each adds and taken over inverse squares, is 324 cm⁻¹.", "The lowest optical vibration's kinetic energy is 72% Mn and 14% O, and the highest one's 98% O.", "For comparison, the crystal was relaxed again and calculated wholly in PBEsol, with a U of 3.9 eV on Mn. Its volume there is the same. Its gap on the k-mesh is then 2.44 eV. That gives a mean electronic permittivity of 4.84 and a static one of 16.6, with the lowest vibration at 162 cm⁻¹. That relaxation, and any run in PBEsol with phonons or Berry phases, count in this record's times, but not in its values."]}, "run_times": {"this_property": ["r²SCAN+U finite-difference Γ-point phonons with their ground state (20 atoms, 98 k-points, spin-polarised): 7.5 min on 16 vCPUs (Intel Xeon).", "r²SCAN+U single point with Berry-phase polarisation, 21 runs (20 atoms, 6×6×6 k-mesh, spin-polarised): 22 to 82 s each on 16 vCPUs, summing to 18 min.", "HSE06 single point (20 atoms, 32 k-points, spin-polarised): 30 s on 16 vCPUs (Intel Xeon).", "HSE06 DFPT permittivity and Born charges with their ground state (20 atoms, 32 k-points, further k-points of its own for the field's response, spin-polarised): 2.4 min on 32 vCPUs (Intel Xeon).", "PBEsol+U single point (20 atoms, 49 k-points, spin-polarised): 9 s on 4 vCPUs (AMD EPYC).", "PBEsol+U single point (20 atoms, 242 k-points, spin-polarised): 12 s on 16 vCPUs (AMD EPYC).", "PBEsol+U relaxation (20 atoms, 49 k-points, spin-polarised, 7 steps): 8 s on 16 vCPUs (AMD EPYC).", "PBEsol+U single point with band energies, 2 runs (20 atoms, 242 k-points, spin-polarised): 19 s (bands at 69 k-points) and 19 s (bands at 38 k-points) on 16 vCPUs (AMD EPYC).", "PBEsol+U DFPT Γ-point phonons, permittivity and Born charges with their ground state (20 atoms, 98 k-points, further k-points of its own for the field's response, spin-polarised): 47 s on 16 vCPUs (AMD EPYC).", "Together these used 8.7 vCPU-hours."]}}